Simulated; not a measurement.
{"formula": "RbTiO(PO4)", "space_group": "Pna2_1", "property": "relaxed structure and ground state", "method": {"name": "r²SCAN", "program": "dft", "in_general": "The crystal is relaxed with density functional theory in a plane-wave PAW code, using r²SCAN, a meta-GGA functional, with spin. DFT starts from a learned potential's guess (PET-MAD or PET-OMat) where that lies near the starting structure, and from the starting structure too where the guess goes far. A few collinear magnetic orders are tried wherever a moment survives, and the relaxation keeps the starting symmetry unless such an order lowers it. All this is at 0 K, for perfectly ordered crystals, without zero-point energy, spin–orbit coupling, a Hubbard U or long-range dispersion forces."}, "values": {"volume_Å3_per_atom": 13.96, "density_g_per_cm3": 3.63, "formation_energy_eV_per_atom": -2.846, "cohesive_energy_eV_per_atom": 5.72, "band_gap_eV": 3.55, "least_direct_gap_eV": 3.55, "magnetic_order": "none"}, "structure": {"cell": {"a": 12.981, "b": 6.525, "c": 10.551}, "sites": [["Rb", "4a", 0.1064, 0.1912, 0], ["Rb", "4a", 0.1165, 0.7828, 0.2487], ["Ti", "4a", 0.1287, 0.4986, 0.5675], ["Ti", "4a", 0.2466, 0.7622, 0.817], ["P", "4a", 0.0004, 0.3351, 0.3123], ["P", "4a", 0.1799, 0.0029, 0.5602], ["O", "4a", 0.0138, 0.4804, 0.4244], ["O", "4a", 0.0139, 0.5388, 0.6894], ["O", "4a", 0.095, 0.8035, 0.8337], ["O", "4a", 0.0978, 0.203, 0.292], ["O", "4a", 0.1133, 0.1922, 0.5887], ["O", "4a", 0.1141, 0.8136, 0.5301], ["O", "4a", 0.2208, 0.4589, 0.4306], ["O", "4a", 0.2227, 0.5511, 0.6837], ["O", "4a", 0.249, 0.4596, 0.1742], ["O", "4a", 0.2488, 0.5438, 0.9449]], "relaxed_in": "r²SCAN", "starting_structure": "a measured one from the Crystallography Open Database", "before_relaxation": {"space_group": "Pna2_1", "cell": {"a": 12.963, "b": 6.503, "c": 10.561}, "sites": [["Rb", "4a", 0.1055, 0.1921, 0], ["Rb", "4a", 0.115, 0.7835, 0.2488], ["Ti", "4a", 0.1271, 0.4997, 0.5745], ["Ti", "4a", 0.2483, 0.768, 0.8231], ["P", "4a", 0.0003, 0.3331, 0.3169], ["P", "4a", 0.1799, 0.0019, 0.5623], ["O", "4a", 0.0145, 0.4791, 0.4286], ["O", "4a", 0.0136, 0.5389, 0.6943], ["O", "4a", 0.0945, 0.8062, 0.8376], ["O", "4a", 0.0981, 0.2018, 0.2952], ["O", "4a", 0.1129, 0.1904, 0.5901], ["O", "4a", 0.1138, 0.8115, 0.5322], ["O", "4a", 0.222, 0.4607, 0.4315], ["O", "4a", 0.2226, 0.5451, 0.6845], ["O", "4a", 0.2479, 0.4579, 0.1743], ["O", "4a", 0.249, 0.5437, 0.9474]]}}, "measured": ["Measured at 293 K: a = 12.963 Å, b = 6.503 Å and c = 10.561 Å (Norberg et al., Acta Crystallographica B, 2003; COD 2103975). The relaxed volume is 0.4% larger. In the measured cell, the relaxed fractional coordinates put every atom within 0.06 Å of its measured place."], "notes_on_the_results": {"notes": ["Relaxed RbTiO(PO₄): space group Pna2_1, 64 atoms in the primitive cell, 13.96 Å³ per atom, 3.63 g/cm³", "Neighbours: Rb1 and Rb2 have 9 O at 2.77 to 3.43 Å [1 more O at 3.73 to 3.82 Å]. Ti1 and Ti2 have 6 O at 1.76 to 2.13 Å [TiO₆ octahedron, uneven bonds, angles 82 to 101°]. P1 and P2 have 4 O at 1.53 to 1.55 Å. O1, O2, O4, O6, O9 and O10 have 1 P at 1.53 to 1.55 Å, 1 Ti at 1.96 to 2.13 Å (P–O–Ti 132 to 135°) and 2 Rb at 2.77 to 3.20 Å. O3 and O5 have 1 P at 1.54 to 1.55 Å, 1 Ti at 2.00 to 2.02 Å (P–O–Ti 134 to 136°) and 1 Rb at 3.08 to 3.43 Å. O7 has 2 Ti at 1.81 and 1.89 Å (139° apart) and 2 Rb at 2.80 and 3.16 Å. O8 has 2 Ti at 1.76 and 1.99 Å (137° apart) and 2 Rb at 2.81 and 3.08 Å. The shortest Rb–P distance is 3.36 Å, Ti–Ti 3.46 Å, Rb–Ti 3.67 Å and Rb–Rb 3.74 Å.", "Formation energy: −2.846 eV per atom, from bcc Rb (space group Im-3m), ω-Ti (space group P6/mmm, lower in r²SCAN than its usual form), black P (space group Cmce; measured enthalpies start from red P or else from white P, which lies higher) and O₂ molecules.", "Magnetism: no moments survive from a start with parallel spins.", "Band gap (r²SCAN): 3.55 eV, direct, at the zone-boundary point k = (0, 0.5, 0.5). Here k is in the reciprocal axes of the conventional cell."]}, "run_times": {"this_calculation": ["The learned potential PET-MAD, first guess at the structure, which DFT may not use (64 atoms): 24 s on 4 vCPUs (Intel Xeon).", "r²SCAN single point, 2 runs (64 atoms): 27 s (12 k-points, spin-polarised) and 47 s (54 k-points) on 16 vCPUs (AMD EPYC).", "r²SCAN relaxation (64 atoms, 12 k-points, 6 steps): 30 s on 16 vCPUs (AMD EPYC).", "r²SCAN single point with band energies, 3 runs (64 atoms, 12 k-points): from 30 s (bands at 20 k-points) to 64 s (bands at 25 k-points) on 16 vCPUs (AMD EPYC), summing to 2.4 min.", "Together these used 67 vCPU-minutes."]}}